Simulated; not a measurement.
{"material": "amorphous SiO₂/largely crystalline HfO₂ with an oxide layer of 75% Mg and 25% Sr", "family": "dipole layers between amorphous silica and largely crystalline hafnia", "design": {"dopant": "Sr", "codopant": "Mg", "share": 75}, "added_cations_1e14_per_cm2": {"Mg": 5.44, "Sr": 1.81}, "method": "Learned potentials made this structure. NEP89 quenched the two films, and PET-MAD relaxed them, and then, with every mass set to 25 u, melted the middle of the stack at 5000 K, held it at 3200 K for 4.5 ps, cooled it to 1400 K in 9 ps and then to 100 K, and relaxed it. r²SCAN at 500 eV (PAW, Γ point, dipole correction) then relaxed it for up to 12 steps, towards 0.12 eV/Å. Atoms tagged 0 stayed where the potentials put them, and those tagged 2 moved as one body. The undoped stacks' and crystalline oxides' values were calculated beforehand in the DFT code, with the same PAW files. A threshold shift is the vacuum step of a blank, which is the same stack with a layer of HfO₂, less this stack's.", "check_against_measurements": "This method missed its check: for six elements, differences between mean shifts were 0.32 V off, where 0.25 was allowed and predicting no change gives 0.44. That supports a large change's direction, and not its size. The other quantities are unchecked. Measured with Sr alone, in other stacks: the most negative of five caps of unknown dose (Kirsch et al., Applied Physics Letters, 2008), whose shifts were 0.25 to 0.6 V in size (Sivasubramani et al., VLSI Symposium 2007).", "limits": "There is no silicon channel, gate metal or fixed charge, and the layer was put at the interface by hand. The potentials have no explicit long-range electrostatics. PET-MAD's energies favour large dipoles more than r²SCAN's do, so it probably exaggerates differences between layers. The slab's free faces can set its gap. The melt's height is fixed by an assumed volume for each oxide, which the added thickness mostly repeats.", "note": "This is one small glass. Its step scatters from glass to glass by 0.6 to 1.2 V, depending on the layer, so only the mean of many is a prediction. A state's shares are as the DFT code divides it among the atoms, and another division would give other shares.", "zero_of_the_shifts": "The blank only adds HfO₂ to HfO₂, which should shift nothing, yet its vacuum step lies 0.26 ± 0.05 V from that of the stack with no layer, for an unknown cause. So the zero of these shifts is unsure by about that much, and those from the blank were mostly more negative than the measured ones.", "threshold_shift_of_all_cells_V": {"mean": -0.595, "standard_error": 0.08, "cells": 128, "mean_from_the_stack_with_no_layer": -0.33}, "r2SCAN": {"vacuum_step_hafnia_less_silica_eV": -0.551, "slab_gap_eV": 3.919, "highest_filled_state_shares": {"Si": 0.0, "O": 0.95, "Hf": 0.05, "Sr": 0.0, "Mg": 0.0}, "lowest_empty_state_shares": {"Si": 0.14, "O": 0.6, "Hf": 0.13, "Sr": 0.02, "Mg": 0.1}, "threshold_shift_V": -1.471, "largest_force_left_eV_per_angstrom": 0.071, "dopants": {"Mg": {"effective_coordination_number": 3.9, "oxygen_bond_angstrom": 1.995, "share_of_its_oxygens_on_Si": 0.57, "share_of_its_oxygens_on_Hf": 0.67}, "Sr": {"effective_coordination_number": 5.36, "oxygen_bond_angstrom": 2.555, "share_of_its_oxygens_on_Si": 0.42, "share_of_its_oxygens_on_Hf": 0.58}}, "Si_O_Si_bridges": 40, "oxygens_on_one_Si": 16, "O_O_bonds": 0}, "structure_from_the_learned_potentials": {"cell_angstrom": [10.5, 10.5, 28.0], "elements": "Si O Si O Si O Si Si O O O Si O Si O O O Si O O O O Si O Si O O O O Si O O O O O O Si Si Si Si Si O O O O O Si O O O O O O O O O Si O O O Si Si O O O Si O Si O O Si Si O O Hf Hf O O Hf O Hf O O O O Hf Hf O Hf O Hf O O Hf O O O O O Hf O Hf O O O O Hf O O O O Hf O O Hf O O Hf Hf O O Hf O Hf Hf O Hf O O O Hf O O O Hf O O O O O O Hf Hf O O Sr O O O Sr Mg O Mg Mg O Mg Mg O Mg O", "tags": "0101000011111101111111011001100100101110100001111000001000010100110100101212211221211221122211122111212111112212111122111222121212212212221212221111111111111111", "positions_angstrom": [[3.743, 9.258, 7.119], [5.151, 3.152, 11.04], [0.996, 9.025, 6.278], [3.436, 1.3, 10.39], [5.669, 6.847, 7.285], [3.729, 0.395, 7.333], [1.188, 6.043, 5.958], [9.689, 3.949, 5.727], [5.888, 9.424, 13.456], [3.874, 9.405, 11.412], [8.851, 3.241, 11.874], [8.671, 0.45, 8.955], [8.02, 7.242, 10.82], [1.354, 3.975, 10.654], [6.398, 7.084, 8.71], [8.35, 7.326, 13.536], [2.244, 0.473, 12.63], [5.678, 5.133, 14.054], [0.177, 4.474, 9.693], [8.397, 9.185, 8.946], [2.476, 7.193, 12.684], [0.818, 2.562, 11.214], [3.985, 4.706, 6.08], [10.173, 1.067, 12.909], [0.982, 0.506, 13.772], [5.349, 4.508, 5.154], [6.988, 3.467, 6.988], [9.115, 1.025, 10.422], [4.309, 4.264, 14.228], [10.188, 5.199, 8.393], [9.614, 4.097, 7.354], [0.639, 9.589, 14.453], [8.946, 6.193, 8.677], [3.477, 3.138, 6.318], [1.303, 5.204, 11.774], [4.702, 2.614, 8.4], [8.097, 4.272, 15.562], [8.754, 7.959, 12.096], [4.096, 2.732, 9.941], [4.295, 1.884, 7.015], [9.828, 1.967, 11.592], [2.595, 9.152, 5.97], [4.532, 5.652, 7.33], [8.241, 4.316, 5.022], [0.747, 9.041, 7.888], [2.799, 3.787, 9.976], [1.293, 6.864, 11.612], [8.094, 10.249, 14.413], [1.535, 7.334, 10.064], [8.18, 1.117, 5.983], [0.695, 7.567, 5.611], [9.844, 1.242, 7.993], [0.072, 10.287, 5.79], [0.232, 5.026, 5.141], [1.576, 9.929, 10.213], [2.716, 5.594, 5.555], [6.854, 4.629, 5.836], [5.634, 1.477, 6.203], [7.288, 1.22, 8.394], [0.262, 6.189, 18.16], [9.772, 1.103, 6.341], [7.203, 10.31, 13.02], [5.046, 8.304, 6.783], [3.22, 8.6, 8.512], [6.777, 4.667, 12.976], [7.968, 7.488, 9.192], [6.85, 6.189, 6.346], [1.735, 8.695, 9.161], [0.929, 5.877, 7.569], [10.278, 2.436, 5.543], [2.771, 0.046, 11.131], [7.044, 1.832, 6.898], [6.528, 8.369, 16.067], [3.063, 3.018, 20.966], [4.217, 8.343, 13.046], [1.814, 6.51, 22.552], [5.917, 4.764, 22.976], [5.885, 1.064, 15.694], [3.09, 10.021, 18.715], [0.668, 4.761, 22.978], [1.815, 3.012, 22.552], [9.544, 1.255, 19.389], [8.312, 3.012, 20.966], [1.609, 6.384, 15.485], [7.37, 0.822, 17.944], [9.726, 8.26, 21.448], [7.064, 3.013, 22.553], [4.115, 4.653, 19.206], [2.854, 2.989, 18.725], [0.67, 8.261, 22.972], [4.477, 8.264, 21.448], [5.592, 10.014, 21.162], [9.071, 6.948, 16.583], [0.218, 5.34, 16.465], [9.537, 2.034, 16.942], [0.67, 1.263, 22.975], [8.311, 6.515, 20.965], [4.284, 1.37, 19.302], [2.067, 8.883, 17.562], [5.68, 7.925, 17.915], [3.111, 4.766, 22.924], [5.49, 1.482, 17.65], [0.34, 6.509, 21.162], [7.804, 2.8, 15.032], [4.443, 6.489, 17.083], [6.731, 6.105, 18.318], [8.763, 9.932, 18.781], [2.0, 1.223, 18.188], [0.342, 3.013, 21.162], [3.061, 10.012, 20.964], [3.549, 9.041, 14.718], [9.727, 4.76, 21.449], [9.052, 9.761, 16.738], [9.258, 4.684, 19.423], [8.378, 8.326, 15.411], [1.575, 1.581, 14.842], [8.362, 1.266, 22.924], [1.813, 10.011, 22.549], [8.783, 6.585, 18.699], [7.358, 8.495, 18.783], [6.677, 1.237, 12.609], [9.727, 1.263, 21.448], [5.919, 1.262, 22.977], [7.063, 6.513, 22.551], [8.082, 1.051, 15.969], [3.112, 8.263, 22.923], [5.369, 4.814, 17.614], [3.111, 1.264, 22.917], [6.631, 3.2, 18.183], [8.358, 4.764, 22.921], [4.477, 4.764, 21.449], [4.263, 8.318, 19.333], [8.362, 8.263, 22.924], [8.311, 10.014, 20.967], [8.602, 2.951, 18.66], [5.591, 3.013, 21.164], [3.062, 6.513, 20.965], [5.92, 8.265, 22.975], [6.567, 5.037, 15.525], [0.338, 10.012, 21.162], [9.789, 8.289, 19.349], [4.479, 1.263, 21.446], [7.065, 10.013, 22.553], [5.59, 6.515, 21.161], [9.349, 4.906, 14.716], [4.222, 1.912, 13.73], [8.714, 4.434, 17.059], [8.205, 9.482, 12.014], [10.341, 7.516, 11.983], [2.477, 6.668, 18.653], [1.813, 8.525, 15.62], [4.984, 6.592, 13.773], [2.985, 5.804, 14.208], [0.956, 1.925, 16.65], [1.451, 3.825, 17.401], [5.233, 9.707, 15.477], [8.726, 4.977, 12.873], [4.2, 3.026, 17.175], [6.869, 2.987, 11.838], [4.729, 9.987, 17.451]]}, "structure_after_r2SCAN": {"cell_angstrom": [10.5, 10.5, 28.0], "elements": "Si O Si O Si O Si Si O O O Si O Si O O O Si O O O O Si O Si O O O O Si O O O O O O Si Si Si Si Si O O O O O Si O O O O O O O O O Si O O O Si Si O O O Si O Si O O Si Si O O Hf Hf O O Hf O Hf O O O O Hf Hf O Hf O Hf O O Hf O O O O O Hf O Hf O O O O Hf O O O O Hf O O Hf O O Hf Hf O O Hf O Hf Hf O Hf O O O Hf O O O Hf O O O O O O Hf Hf O O Sr O O O Sr Mg O Mg Mg O Mg Mg O Mg O", "tags": "0101000011111101111111011001100100101110100001111000001000010100110100101212211221211221122211122111212111112212111122111222121212212212221212221111111111111111", "positions_angstrom": [[3.743, 9.258, 7.119], [5.083, 3.06, 11.053], [0.996, 9.025, 6.278], [3.366, 1.251, 10.266], [5.669, 6.847, 7.285], [3.729, 0.395, 7.333], [1.188, 6.043, 5.958], [9.689, 3.949, 5.727], [5.892, 9.314, 13.309], [3.858, 9.369, 11.292], [8.819, 3.219, 11.78], [8.669, 0.433, 8.94], [7.998, 7.183, 10.774], [1.341, 3.944, 10.629], [6.398, 7.084, 8.71], [8.342, 7.227, 13.424], [2.228, 0.446, 12.543], [5.641, 5.075, 13.918], [0.161, 4.462, 9.684], [8.392, 9.172, 8.908], [2.45, 7.174, 12.619], [0.802, 2.535, 11.179], [3.985, 4.706, 6.08], [10.149, 1.061, 12.87], [0.971, 0.459, 13.678], [5.349, 4.508, 5.154], [6.988, 3.467, 6.988], [9.12, 0.984, 10.399], [4.275, 4.212, 14.132], [10.188, 5.199, 8.393], [9.614, 4.097, 7.354], [0.617, 9.532, 14.315], [8.946, 6.193, 8.677], [3.477, 3.138, 6.318], [1.308, 5.166, 11.743], [4.702, 2.614, 8.4], [8.046, 4.166, 15.402], [8.758, 7.909, 12.019], [4.054, 2.691, 9.922], [4.295, 1.884, 7.015], [9.806, 1.953, 11.554], [2.595, 9.152, 5.97], [4.532, 5.652, 7.33], [8.241, 4.316, 5.022], [0.747, 9.041, 7.888], [2.778, 3.762, 9.936], [1.286, 6.818, 11.556], [8.068, 10.146, 14.282], [1.54, 7.273, 10.004], [8.18, 1.117, 5.983], [0.695, 7.567, 5.611], [9.844, 1.242, 7.993], [0.072, 10.287, 5.79], [0.232, 5.026, 5.141], [1.518, 9.874, 10.201], [2.716, 5.594, 5.555], [6.854, 4.629, 5.836], [5.634, 1.477, 6.203], [7.288, 1.22, 8.394], [0.181, 6.06, 17.982], [9.772, 1.103, 6.341], [7.189, 10.224, 12.893], [5.046, 8.304, 6.783], [3.22, 8.6, 8.512], [6.731, 4.62, 12.834], [7.967, 7.484, 9.168], [6.85, 6.189, 6.346], [1.728, 8.66, 9.15], [0.929, 5.877, 7.569], [10.278, 2.436, 5.543], [2.747, 0.007, 11.059], [7.044, 1.832, 6.898], [6.472, 8.239, 15.915], [2.979, 2.878, 20.788], [4.208, 8.282, 12.91], [1.73, 6.37, 22.374], [5.833, 4.625, 22.798], [5.844, 0.939, 15.543], [3.034, 9.885, 18.55], [0.583, 4.621, 22.801], [1.73, 2.873, 22.374], [9.489, 1.12, 19.21], [8.228, 2.872, 20.789], [1.548, 6.308, 15.365], [7.323, 0.707, 17.795], [9.642, 8.121, 21.27], [6.98, 2.873, 22.375], [4.05, 4.516, 19.021], [2.801, 2.852, 18.558], [0.586, 8.121, 22.795], [4.392, 8.125, 21.27], [5.507, 9.874, 20.985], [8.996, 6.81, 16.412], [0.16, 5.213, 16.298], [9.487, 1.933, 16.771], [0.585, 1.123, 22.797], [8.227, 6.376, 20.788], [4.225, 1.232, 19.131], [2.007, 8.753, 17.406], [5.618, 7.77, 17.747], [3.026, 4.626, 22.747], [5.439, 1.348, 17.496], [0.256, 6.369, 20.985], [7.712, 2.7, 14.879], [4.375, 6.346, 16.874], [6.649, 5.962, 18.144], [8.704, 9.795, 18.629], [1.952, 1.09, 18.022], [0.258, 2.873, 20.984], [2.977, 9.872, 20.787], [3.519, 8.965, 14.567], [9.643, 4.621, 21.271], [9.004, 9.652, 16.589], [9.198, 4.545, 19.252], [8.326, 8.221, 15.3], [1.591, 1.513, 14.744], [8.277, 1.126, 22.746], [1.729, 9.871, 22.372], [8.706, 6.446, 18.533], [7.299, 8.348, 18.599], [6.664, 1.144, 12.474], [9.643, 1.124, 21.271], [5.835, 1.123, 22.8], [6.979, 6.374, 22.373], [8.037, 0.955, 15.821], [3.027, 8.123, 22.745], [5.296, 4.671, 17.429], [3.027, 1.125, 22.74], [6.571, 3.074, 17.994], [8.274, 4.624, 22.743], [4.392, 4.624, 21.271], [4.195, 8.17, 19.153], [8.278, 8.124, 22.747], [8.227, 9.875, 20.789], [8.533, 2.823, 18.501], [5.506, 2.874, 20.986], [2.978, 6.374, 20.788], [5.836, 8.126, 22.797], [6.532, 4.955, 15.373], [0.254, 9.872, 20.985], [9.725, 8.151, 19.173], [4.395, 1.123, 21.269], [6.981, 9.873, 22.376], [5.506, 6.375, 20.983], [9.304, 4.783, 14.554], [4.173, 1.853, 13.723], [8.655, 4.317, 16.899], [8.227, 9.426, 11.901], [10.335, 7.468, 11.889], [2.402, 6.528, 18.466], [1.77, 8.439, 15.468], [4.958, 6.53, 13.628], [2.983, 5.77, 14.148], [0.898, 1.814, 16.526], [1.404, 3.709, 17.249], [5.202, 9.588, 15.341], [8.659, 4.987, 12.74], [4.145, 2.875, 16.988], [6.839, 2.915, 11.771], [4.669, 9.854, 17.287]]}, "run_times": ["melt and quench of 2 cells with the learned potential PET-MAD, 64 runs (160 atoms): 2,382 to 5,599 s each on 4 vCPUs (AMD EPYC, Intel Xeon).", "r²SCAN relaxation, 128 runs (160 atoms): 110 to 929 s each on 16 vCPUs (AMD EPYC, Intel Xeon).", "HSE06 single point, 4 runs (160 atoms): 426 to 671 s each on 16 vCPUs (AMD EPYC)."]}